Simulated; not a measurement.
{"formula": "Si", "crystal": "Si", "space_group": "Fd-3m", "property": "how much a point defect lowers the lattice thermal conductivity", "of": {"defect": "Au on Si's site", "site": "8a (0.125, 0.125, 0.125)", "charge": -1, "unpaired_electrons": 0, "guest's_distance_from_that_site_in_r²SCAN_Å": 0.0, "masses_amu": {"Au": 197.0, "Si": 28.1}, "1e20_per_cm3_as_percent_of_the_atoms": 0.2}, "series": ["Defects on Si's site in Si, at a charge of −1, as scatterers of heat", "Au on Si's site in Si, at each charge, as a scatterer of heat", "Au on Si's site in different crystals, at a charge of −1, as a scatterer of heat"], "method": {"programs": "VASP 6.6.1 for the forces, phono3py 4.13 for three-phonon scattering and the Boltzmann equation, FourPhonon 1.3 for four-phonon scattering, and our own scripts for the sum over the three lowest branches, isotope scattering (by Tamura's formula), relaxations, force constants and T-matrix", "steps": ["The defect's spin and starting structure were taken from a separate search of ours in VASP, among several structures. By that search's energies in r²SCAN, set against HSE06's band edges, this is its stable charge for Fermi levels from 0.82 to 1.14 eV above the valence-band top, in a gap of 1.14 eV.", "It was relaxed in r²SCAN in supercells of 64 and 216 sites, and from r²SCAN's structure in HSE06 and in PBEsol in 64, each at that method's own lattice constants, in a uniform background charge. Since one k-point can distort a defect in the small supercell, r²SCAN relaxed it there with 4 symmetric ones, and the force that one alone then leaves was taken out of the other two methods' first relaxations. Its distances and stretching constants are given for the large supercell in r²SCAN, and for the small one in the other two.", "In each of those, force constants were calculated for the guest and its first neighbours, and for any far-moved or spin-bearing atoms and their neighbours, by moves of ±0.02 Å, with symmetry used for equivalent atoms. In r²SCAN's small supercell that was done for the nearest 17 atoms, out to about the second neighbours, and every method takes the outer ones' part from there. HSE06 and PBEsol take the change from the small supercell to the large one from r²SCAN. Further out, to about 11 Å, the change in the force constants comes from the defect's strain and the pure crystal's third-order constants.", "Each phonon's rate of scattering is the T-matrix's, which holds to all orders for one defect in an endless crystal (after Mingo and others, 2010). It's averaged over the defect's orientations, multiplied by the concentration, and added to the phonon's other rates. A rate that is given for a frequency is a weighted mean over the phonons within about 12% of it, each scaled to it as the fourth power (or within about 20% and as the square, for the pure crystal's). So near a sharp resonance it can be far from the rate at that very frequency. Mass and bonds interfere, so their separate parts don't add up to the whole. A resonance here is a frequency at which one scattering channel's phase shift rises through an odd multiple of π/2, where that channel scatters as strongly as it can. It may be sharp or very broad, and is counted only if the shift goes on by at least 0.1π before it falls back. The shifts are found with the crystal's spectrum smoothed over about 0.2% of its highest frequency, so a resonance that needs a sharper feature of that spectrum, such as a flat band's edge, isn't counted. In 200 tests on coarser grids of frequencies and wavevectors, 96% gave the same result within 3%. In the others the lowest resonance moved by up to 60%, or was found on only one grid.", "The pure crystal was relaxed in each method, at 0 K and with no thermal expansion. HSE06's was relaxed in r²SCAN with the hybrid's change in the forces and stress added, as found in a supercell of 64 atoms.", "Its harmonic force constants come from moving each atom by ±0.02 Å, in r²SCAN in a supercell of 216 atoms. HSE06's and PBEsol's are those, plus the method's own difference from r²SCAN in 64 atoms. Each supercell has one k-point, away from Γ, and a cutoff of 420 eV.", "Its third- and fourth-order constants were fitted to the forces in small, randomly shaken supercells, in r²SCAN and in PBEsol. HSE06 has no fit of its own. It takes r²SCAN's, with the third order multiplied by 1.02, the ratio of the two methods' cubic forces in one shaken supercell.", "The conductivity is the lattice's alone, with three-phonon, four-phonon and natural isotope scattering, and is a mean over directions unless one is named. Relaxation times were summed over a mesh of 29,791 wavevectors, except in the three lowest branches, which our own script summed over 6,000 distinct ones that crowd towards Γ. There the three- and four-phonon rates are interpolated, with the three-phonon ones near Γ calculated on meshes two and four times as fine. For longer waves than were calculated, both are taken to fall as the square of the frequency. What the full solution of the Boltzmann equation adds to the relaxation times' result was taken from a mesh of 9,261 wavevectors, and the tunnelling between branches was added."], "known_error": "This method missed our pass mark against measurements at 300 K. For 11 impurities that give few free carriers, r²SCAN's added thermal resistivity is typically off by a factor of 1.6, either way, where the mark was 1.5. The worst three are off by 2.5 to 3, and the conductivity itself typically by 22%. Of 21 pairs of their samples that differ clearly, 15 are in the right order. A twelfth impurity gave no result. It's much worse for dopants that give free carriers. For five in Si, 3C-SiC and GaN, the measured added resistivity is typically four times r²SCAN's, and can be far more, probably because the carriers' own scattering is left out. So these values aren't those of a crystal with that many free carriers. The change in the force constants is cut off beyond the nearest atoms, in every method alike. Against r²SCAN's own forces for a frozen sound wave, on ten dopants, that put the bonds' part of the scattering off by about 10% in the middle of the acoustic band, and by a typical factor of 1.5 (2.7 at worst) at the lowest frequencies tested, either way. Against published calculations of 12 defects, r²SCAN's added resistivity is within 40% for nine. For three shallow dopants it's about two to four times smaller than theirs, which we haven't explained."}, "results": {"r²SCAN": {"mean_conductivity_at_300_K_without_free_carriers_W_per_m_K": {"pure": 159, "1e17 per cm³": 156, "1e18 per cm³": 142, "1e19 per cm³": 102, "1e20 per cm³": 41.5, "1e21 per cm³": 10.5}, "defects_per_cm3_that_lower_it_by": {"a tenth": 9.5e+17, "half": 2.3e+19}, "with_1e20_defects_per_cm3": {"fall_at_300_K_percent": 74, "added_thermal_resistivity_at_300_K_m_K_per_kW": 18, "conductivity_at_300_K_with_part_of_the_scattering_W_per_m_K": {"the change of mass alone": 55.1, "the change of the bonds alone": 64.8}, "other_conductivities_W_per_m_K": {"at 200 K": {"pure": 285, "with_defects": 51.9}, "at 400 K": {"pure": 110, "with_defects": 35.5}, "at 600 K": {"pure": 67.1, "with_defects": 27.6}, "with boundaries that limit free paths to 20 nm, at 300 K": {"pure": 17.9, "with_defects": 12.0}, "with boundaries that limit free paths to 100 nm, at 300 K": {"pure": 46.2, "with_defects": 20.3}, "with boundaries that limit free paths to 1000 nm, at 300 K": {"pure": 95.0, "with_defects": 26.8}}, "below_which_half_of_the_heat_is_carried_by_relaxation_times_at_300_K": {"frequency_THz": {"pure": 3.1}, "free_path_nm": {"pure": 370}}, "mean_scattering_rates_of_phonons_at_300_K_per_ns": {"1 THz": {"by_the_defects": 2.8, "by_their_mass_alone": 1.3, "by_their_bonds_alone": 0.75, "in_the_pure_crystal": 0.95}, "1.5 THz": {"by_the_defects": 57, "by_their_mass_alone": 12, "by_their_bonds_alone": 5.2, "in_the_pure_crystal": 2.5}, "2 THz": {"by_the_defects": 790, "by_their_mass_alone": 140, "by_their_bonds_alone": 29, "in_the_pure_crystal": 5.5}, "3 THz": {"by_the_defects": 170, "by_their_mass_alone": 150, "by_their_bonds_alone": 260, "in_the_pure_crystal": 14}, "4 THz": {"by_the_defects": 160, "by_their_mass_alone": 76, "by_their_bonds_alone": 140, "in_the_pure_crystal": 41}, "6 THz": {"by_the_defects": 130, "by_their_mass_alone": 74, "by_their_bonds_alone": 93, "in_the_pure_crystal": 53}}}, "lowest_resonance": {"frequency_THz": 1.8}, "the_guest's_neighbours": [{"to": "4 Si", "distance_Å": 2.39, "stretching_constant_eV_per_Å2": 6.9}], "Si's_neighbours_in_the_pure_crystal": [{"to": "4 Si", "distance_Å": 2.36, "stretching_constant_eV_per_Å2": 7.8}], "principal_stiffnesses_against_moving_that_atom_alone_eV_per_Å2": {"Au": [8.4, 12.1, 12.1], "Si in the pure crystal": [13.8, 13.8, 13.8]}}, "HSE06": {"mean_conductivity_at_300_K_without_free_carriers_W_per_m_K": {"pure": 167, "1e17 per cm³": 164, "1e18 per cm³": 148, "1e19 per cm³": 104, "1e20 per cm³": 41.9, "1e21 per cm³": 10.5}, "defects_per_cm3_that_lower_it_by": {"a tenth": 8.1e+17, "half": 2.1e+19}, "with_1e20_defects_per_cm3": {"fall_at_300_K_percent": 75, "added_thermal_resistivity_at_300_K_m_K_per_kW": 18, "conductivity_at_300_K_with_part_of_the_scattering_W_per_m_K": {"the change of mass alone": 57.0, "the change of the bonds alone": 64.3}, "other_conductivities_W_per_m_K": {"at 200 K": {"pure": 302, "with_defects": 52.4}, "at 400 K": {"pure": 116, "with_defects": 35.9}, "at 600 K": {"pure": 70.9, "with_defects": 28.1}, "with boundaries that limit free paths to 20 nm, at 300 K": {"pure": 18.1, "with_defects": 12.0}, "with boundaries that limit free paths to 100 nm, at 300 K": {"pure": 46.6, "with_defects": 20.3}, "with boundaries that limit free paths to 1000 nm, at 300 K": {"pure": 97.0, "with_defects": 26.7}}, "below_which_half_of_the_heat_is_carried_by_relaxation_times_at_300_K": {"frequency_THz": {"pure": 3.0}, "free_path_nm": {"pure": 440}}, "mean_scattering_rates_of_phonons_at_300_K_per_ns": {"1 THz": {"by_the_defects": 3.0, "by_their_mass_alone": 1.3, "by_their_bonds_alone": 0.9, "in_the_pure_crystal": 0.88}, "1.5 THz": {"by_the_defects": 76, "by_their_mass_alone": 12, "by_their_bonds_alone": 6.5, "in_the_pure_crystal": 2.3}, "2 THz": {"by_the_defects": 670, "by_their_mass_alone": 140, "by_their_bonds_alone": 40, "in_the_pure_crystal": 5.0}, "3 THz": {"by_the_defects": 190, "by_their_mass_alone": 150, "by_their_bonds_alone": 260, "in_the_pure_crystal": 13}, "4 THz": {"by_the_defects": 160, "by_their_mass_alone": 76, "by_their_bonds_alone": 140, "in_the_pure_crystal": 39}, "6 THz": {"by_the_defects": 130, "by_their_mass_alone": 74, "by_their_bonds_alone": 96, "in_the_pure_crystal": 56}}}, "lowest_resonance": {"frequency_THz": 1.8}, "the_guest's_neighbours": [{"to": "4 Si", "distance_Å": 2.39, "stretching_constant_eV_per_Å2": 6.9}], "Si's_neighbours_in_the_pure_crystal": [{"to": "4 Si", "distance_Å": 2.35, "stretching_constant_eV_per_Å2": 8.1}], "principal_stiffnesses_against_moving_that_atom_alone_eV_per_Å2": {"Au": [8.0, 12.4, 12.4], "Si in the pure crystal": [14.3, 14.3, 14.3]}}, "PBEsol": {"mean_conductivity_at_300_K_without_free_carriers_W_per_m_K": {"pure": 127, "1e17 per cm³": 125, "1e18 per cm³": 112, "1e19 per cm³": 79.2, "1e20 per cm³": 34.3, "1e21 per cm³": 9.0}, "defects_per_cm3_that_lower_it_by": {"a tenth": 7.9e+17, "half": 2.2e+19}, "with_1e20_defects_per_cm3": {"fall_at_300_K_percent": 73, "added_thermal_resistivity_at_300_K_m_K_per_kW": 21, "conductivity_at_300_K_with_part_of_the_scattering_W_per_m_K": {"the change of mass alone": 47.4, "the change of the bonds alone": 49.0}, "other_conductivities_W_per_m_K": {"at 200 K": {"pure": 231, "with_defects": 43.6}, "at 400 K": {"pure": 87.3, "with_defects": 28.9}, "at 600 K": {"pure": 52.9, "with_defects": 22.0}, "with boundaries that limit free paths to 20 nm, at 300 K": {"pure": 15.3, "with_defects": 10.4}, "with boundaries that limit free paths to 100 nm, at 300 K": {"pure": 36.2, "with_defects": 17.0}, "with boundaries that limit free paths to 1000 nm, at 300 K": {"pure": 73.1, "with_defects": 22.1}}, "below_which_half_of_the_heat_is_carried_by_relaxation_times_at_300_K": {"frequency_THz": {"pure": 2.6}, "free_path_nm": {"pure": 540}}, "mean_scattering_rates_of_phonons_at_300_K_per_ns": {"1 THz": {"by_the_defects": 5.0, "by_their_mass_alone": 1.7, "by_their_bonds_alone": 1.5, "in_the_pure_crystal": 1.1}, "1.5 THz": {"by_the_defects": 340, "by_their_mass_alone": 19, "by_their_bonds_alone": 13, "in_the_pure_crystal": 2.8}, "2 THz": {"by_the_defects": 190, "by_their_mass_alone": 370, "by_their_bonds_alone": 110, "in_the_pure_crystal": 6.3}, "3 THz": {"by_the_defects": 230, "by_their_mass_alone": 75, "by_their_bonds_alone": 210, "in_the_pure_crystal": 21}, "4 THz": {"by_the_defects": 120, "by_their_mass_alone": 50, "by_their_bonds_alone": 110, "in_the_pure_crystal": 66}, "6 THz": {"by_the_defects": 110, "by_their_mass_alone": 60, "by_their_bonds_alone": 91, "in_the_pure_crystal": 84}}}, "lowest_resonance": {"frequency_THz": 1.7}, "the_guest's_neighbours": [{"to": "4 Si", "distance_Å": 2.38, "stretching_constant_eV_per_Å2": 7.1}], "Si's_neighbours_in_the_pure_crystal": [{"to": "4 Si", "distance_Å": 2.35, "stretching_constant_eV_per_Å2": 7.7}], "principal_stiffnesses_against_moving_that_atom_alone_eV_per_Å2": {"Au": [8.4, 11.9, 11.9], "Si in the pure crystal": [13.1, 13.1, 13.1]}}}, "agreement": "At 300 K, 1e20 of these defects per cm³ lower the mean conductivity by 74% in r²SCAN, 75% in HSE06 and 73% in PBEsol. So the methods agree closely on the added resistivity, whose largest value is 1.20 times the smallest. Beside that of the Si that it replaces, the guest's mean stiffness is 22% lower in r²SCAN, 23% lower in HSE06 and 18% lower in PBEsol. In every method the changes of mass and of the bonds scatter about equally. The lowest resonance is at 1.8 THz in r²SCAN, 1.8 THz in HSE06 and 1.7 THz in PBEsol.", "structure": {"host": {"cell_in_Å": {"r²SCAN": {"a": 5.44}, "HSE06": {"a": 5.432}, "PBEsol": {"a": 5.436}}, "sites_in_r²SCAN": [["Si", "8a", 0.125, 0.125, 0.125]], "origin_choice": 2, "starting_structure": "a measured one from the Crystallography Open Database"}, "the_guest's_place_in_r²SCAN_as_fractions_of_the_cell": [0.125, 0.125, 0.125], "nearby_atoms_in_r²SCAN_in_Å_from_the_guest_with_x_along_a_and_y_in_the_plane_of_a_and_b": [["Au", 0.0, 0.0, 0.0], ["Si", 1.44, -1.24, 1.44], ["Si", 1.44, 1.24, -1.44], ["Si", -1.44, 1.24, 1.44], ["Si", -1.44, -1.24, -1.44], ["Si", -0.03, 2.65, 2.71], ["Si", -0.03, -2.65, -2.71], ["Si", -2.71, -2.65, -0.03], ["Si", 2.71, 2.65, -0.03], ["Si", 0.03, 2.65, -2.71], ["Si", -2.71, 2.65, 0.03], ["Si", 0.03, -2.65, 2.71], ["Si", 2.71, -2.65, 0.03], ["Si", -2.8, -0.01, 2.8], ["Si", 2.8, -0.01, -2.8], ["Si", -2.8, 0.01, -2.8], ["Si", 2.8, 0.01, 2.8]]}, "notes": {"on all the methods": ["These values are for this defect alone, spread at random, with no clusters or precipitates. The higher concentrations may be far more than the crystal can dissolve.", "A charged defect comes with free carriers or with other defects that balance its charge, and their own scattering is left out, as is any heat that carriers conduct. For a shallow dopant, the free carriers can scatter more than the dopant does.", "Spin–orbit coupling is left out.", "In r²SCAN, the added resistivity at 1e20 per cm³ changes by 2.6% without the finest mesh of wavevectors, by relaxation times, and by 1.1% if the second neighbours' own force constants come from the strain alone.", "The pure crystal's own force constants and scattering rates were calculated once beforehand, in 83 core-hours, which the runs below leave out.", "VASP prints its BRMIX warning once in a charged cell's first, rough run, since that starts from neutral atoms' density. That one is harmless."], "on r²SCAN": ["Its highest filled level lies only 0.39 eV below the lowest empty one of that spin. The force constants are sensitive to that gap, and phonons may also scatter by exciting the electrons, which is left out.", "Left free, it lost some of the symmetry of r²SCAN's structure in the small supercell, but gained only 13 meV by that. The single k-point lacks that symmetry too and is the likely cause, so it was relaxed again with the symmetry held, and that is the structure used."], "on HSE06": ["Force constants that should be equal differ from their mean by up to 0.75 eV/Å², or 5.2% of a host atom's stiffness, so they are rough."], "on PBEsol": ["Force constants that should be equal differ from their mean by up to 0.91 eV/Å², or 6.9% of a host atom's stiffness, so they are rough.", "Its highest filled level lies only 0.11 eV below the lowest empty one of that spin. The force constants are sensitive to that gap, and phonons may also scatter by exciting the electrons, which is left out.", "Relaxed with one k-point, it left r²SCAN's structure. So it was relaxed again with 4 symmetric ones, from both structures. The lower result is used, or that from r²SCAN's if they lie within 3 meV. That structure lies within 0.01 Å of r²SCAN's."]}, "run_times": ["r²SCAN relaxation in VASP, 4 runs (64 to 216 atoms): 306 to 1,636 s each on 32 vCPUs (AMD EPYC, Intel Xeon).", "r²SCAN relaxation in VASP (64 atoms): 46 s on 16 vCPUs (AMD EPYC).", "r²SCAN force constants in VASP, 2 runs (64 atoms): 489 to 2,035 s each on 16 vCPUs (AMD EPYC, Intel Xeon).", "the change in the force constants, and the supercell's stability, 9 runs: 1 to 3 s each on 4 vCPUs (AMD EPYC, Intel Xeon).", "r²SCAN force constants in VASP, 5 runs (216 atoms): 854 to 2,353 s each on 32 vCPUs (AMD EPYC, Intel Xeon).", "the T-matrix, and the Boltzmann equation in phono3py, 3 runs: 292 to 388 s each on 16 vCPUs (AMD EPYC, Intel Xeon).", "the scattering's phase shifts, for any resonances, 3 runs: 76 to 86 s each on 16 vCPUs (AMD EPYC, Intel Xeon).", "HSE06 relaxation in VASP (64 atoms): 510 s on 16 vCPUs (AMD EPYC).", "HSE06 force constants in VASP, 2 runs (64 atoms): 1,106 to 1,399 s each on 16 vCPUs (AMD EPYC).", "PBEsol relaxation in VASP, 4 runs (64 atoms): 24 to 230 s each on 16 vCPUs (AMD EPYC, Intel Xeon).", "PBEsol force constants in VASP, 3 runs (64 atoms): 122 to 197 s each on 16 vCPUs (AMD EPYC, Intel Xeon).", "PBEsol relaxation in VASP, 3 runs (64 atoms): 101 to 388 s each on 32 vCPUs (AMD EPYC, Intel Xeon)."]}